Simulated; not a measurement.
{"formula": "AuSn3P2", "space_group": "I4/mmm", "property": "plasma frequency and Fermi velocity", "method": {"name": "r²SCAN", "program": "The DFT code and BoltzTraP2 26.3.1", "known_error": "In our tests on 28 metals, its plasma frequencies missed the measured ones by 13% in the median and were mostly too high, most of all in the magnets Fe and FeSn, at 1.7 and 2.6 times the measured."}, "notes": ["BoltzTraP2 interpolated the bands from 387 irreducible k-points. The sums over the Fermi surface are at 300 K, without spin–orbit coupling. The plasma frequency is Drude's, unscreened. All electrons are taken to have one mean free path λ, which isn't calculated. Correlations that make electrons heavier are left out."], "structure": {"cell": {"a": 3.956, "c": 16.817}, "sites": [["Au", "2a", 0, 0, 0], ["Sn", "2b", 0, 0, 0.5], ["Sn", "4e", 0, 0, 0.1677], ["P", "4e", 0, 0, 0.3284]], "relaxed_in": "r²SCAN", "starting_structure": "a calculated one from the Alexandria database"}, "values": {"plasma_frequency_eV": 6.98, "rms_fermi_velocity_1e5_m_per_s": 10.4, "resistivity_times_mean_free_path_1e-16_ohm_m2": 11.0, "lowest_plasma_frequency_eV": 5.8, "highest_plasma_frequency_eV": 7.5, "resistivity_times_mean_free_path_along_best_axis_1e-16_ohm_m2": 9.86, "resistivity_times_mean_free_path_along_worst_axis_1e-16_ohm_m2": 14.4}, "ground_state": {"method": "r²SCAN", "program": "dft", "energy_above_hull_meV_per_atom": 61, "magnetic_order": "none"}, "notes_on_the_results": {"notes": ["The plasma frequency is 7.50 eV in the ab plane and 5.80 along c, with a root mean square of 6.98. On their own k-mesh, these sums have 0.38 states per eV and atom at the Fermi level.", "The resistivity times λ is 9.86 × 10⁻¹⁶ Ω m² in the ab plane and 14.4 along c, with a harmonic mean of 11.0."]}, "run_times": {"this_property": ["r²SCAN single point with band energies, 2 runs (6 atoms, 400 k-points): 5 s (bands at 65 k-points) and 8 s (bands at 157 k-points) on 4 vCPUs (AMD EPYC).", "r²SCAN single point with band energies, 3 runs (6 atoms, 400 k-points): from 5 s (bands at 387 k-points) to 9 s (bands at 320 k-points) on 16 vCPUs (AMD EPYC), summing to 21 s.", "BoltzTraP2, band interpolation and Boltzmann transport, 3 runs (6 atoms): from 12 s (4 bands, 65 irreducible k-points) to 14 s (5 bands, 387 irreducible k-points) on 4 vCPUs (AMD EPYC), summing to 39 s.", "Together these used 9.1 vCPU-minutes."]}}